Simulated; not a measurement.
{"formula": "ZnTi6N4", "space_group": "Cmcm", "property": "optical response and colour of a metal", "method": {"name": "r²SCAN", "program": "dft", "known_error": "In our tests on 21 metals, its reflectance near 633 nm missed the measured one by 4 percentage points in the median, but by 19 to 28 in copper, TiN and AuAl₂, and in an earlier test by 38 in VN."}, "notes": ["The spectrum is that of independent particles, without local fields or spin–orbit coupling. The free electrons' damping isn't calculated, but taken as 0.1 eV. The transitions between bands are smeared by 0.1 eV, and their lifetimes, which would smooth peaks and dips, are left out.", "A reflectance is a flat surface's at normal incidence, and the colour is that of its mirror reflection in daylight. They and ε are means over polarisations. The film is free-standing and has that mean ε, and the sunlight is AM1.5G. The sphere is far smaller than the wavelength, and a value for a range is a mean over photon energy.", "The lowest plasmon is taken as the first energy at which ε₁ rises through zero with an ε₂ under 2, or under 5 if that zero is sharp. The strongest peak of energy loss can lie far higher. Over 8 eV ε₁ often grazes zero, so the plasmon can be many eV wide, and another zero could have counted. Its energy hasn't been tested against measurement."], "values": {"unscreened_plasma_energy_of_free_electrons_eV": 2.69, "least_unscreened_plasma_energy_over_polarisations_eV": 1.93, "polarisation_of_plasmon_and_onset": "along c", "lowest_plasmon_eV": 16.24, "interband_onset_eV": null, "reflectance_percent": {"450 nm": 50, "550 nm": 54, "633 nm": 57, "650 nm": 57}, "permittivity_at_633_nm": {"ε1": -2.5, "ε2": 21}, "interband_ε2": {"0.5 eV": 63, "0.75 eV": 48, "1 eV": 35, "1.25 eV": 29, "1.5 eV": 24, "2 eV": 20, "3 eV": 12, "5 eV": 7.4}, "plasmonic_quality_−ε1/ε2_at_633_nm": 0.12, "colour_CIELAB": {"L*": 79, "a*": 1, "b*": 4, "C*": 4}, "sunlight_absorbed_by_an_opaque_piece_percent": 43, "daylight_through_a_10_nm_film_percent": 25, "width_of_hyperbolic_range_eV": 0.0, "absorption_of_a_small_sphere_in_water_um2_per_um3": {"400 to 700 nm": 17, "700 to 1350 nm": 5.2}, "mean_interband_ε2_from_800_to_2500_nm": 38}, "structure": {"cell": {"a": 3.057, "b": 10.205, "c": 15.853}, "sites": [["Zn", "4c", 0, 0.1619, 0.25], ["Ti", "4a", 0, 0, 0], ["Ti", "4c", 0, 0.8605, 0.25], ["Ti", "8f", 0, 0.2791, 0.0792], ["Ti", "8f", 0, 0.464, 0.6474], ["N", "8f", 0, 0.0915, 0.6211], ["N", "8f", 0, 0.3619, 0.5395]], "relaxed_in": "r²SCAN", "starting_structure": "a calculated one from the Alexandria database"}, "ground_state": {"method": "r²SCAN", "program": "dft", "energy_above_hull_meV_per_atom": 25, "magnetic_order": "none"}, "notes_on_the_results": {"notes": ["The free electrons' plasma energy is 2.69 eV (3.0 along a, 1.9 along b and 3.0 along c). The plasmon is given for light polarised along c, where the crystal conducts best. That polarisation's ε₁ first rises through zero at 0.75 eV, but with an ε₂ of 46 that is too damped to count as a plasmon. The lowest zero that is sharp, or has little loss, is the plasmon at 16.24 eV.", "Up to 8 eV, the mean ε₂ of the transitions between bands has a local peak of 7.8 at 4.9 eV. For light polarised along c, the ε₂ of the transitions between bands is already over 1 at 0.3 eV, the lowest energy that is looked at, so no onset is given. A clear window, in which it stays under 1 just above the plasmon, is looked for only where the plasmon lies under 5 eV.", "At 633 nm, depending on the polarisation, it reflects 58% along a, 55% along b and 58% along c, a contrast of 3 points.", "Between 0.5 and 5 eV, a small sphere of it in water absorbs with its most prominent peak at 4.10 eV, where its cross-section for each volume is 52 μm² per μm³ and ε is −0.24 + 6.1i for the polarisation that absorbs most. The sphere's plasmon needs ε₁ near −3.5 and a small ε₂.", "From 0.76 eV to 1.87 eV, ε₁ is negative for one polarisation and positive for another, and that is the widest of several such stretches. But to count as hyperbolic it has to be larger in size than ε₂ in both, and no such range is 0.05 eV wide. Within that stretch it comes nearest at 1.73 eV, where ε is −2.7 + 24i along a, −1.2 + 22i along b and 3.0 + 26i along c."]}, "run_times": {"this_property": ["r²SCAN single point with independent-particle optics (22 atoms, 300 k-points, 141 empty bands): 33 min on 16 vCPUs (AMD EPYC)."]}}